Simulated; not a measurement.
{"formula": "TbOsGa3", "space_group": "Pm-3m", "property": "surface energy and work function", "of": {"face": "(1 1 1)", "termination": "half a plane of Tb, with 3 Ga at 0.77 Å beneath it as cut"}, "method": {"name": "r²SCAN on a slab", "program": "our DFT code"}, "notes": ["The cut leaves half of one plane on each side, and a face that ends in a whole plane can have very different values.", "The cut breaks 21.2 Tb–Ga (2.95 to 3.20 Å), 11.3 Ga–Ga (2.67 to 3.22 Å), 8.5 Os–Ga (2.65 Å) and 8.5 Tb–Os (3.20 Å) bonds per nm², for the two new faces together.", "The slab is bare and stoichiometric. A learned potential (PET-OMat) chose its cut and starting positions, from which r²SCAN relaxed it.", "The values leave out spin–orbit coupling.", "The remaining notes are on the crystal's structure and ground state.", "Tb is calculated as trivalent, with its 4f electrons held in the core, so their moment and levels are left out. Its PAW file is pslibrary's, regenerated with an added f projector that was set by agreement with VASP.", "The ground state's values with spin–orbit coupling are our DFT code's without it, plus the changes that VASP finds in r²SCAN, since our DFT code can't add it with our PAW files that hold 4f electrons in the core."], "caution": "Some of these results are doubtful; see the notes after them.", "values": {"surface_energy_J_per_m2": null, "work_function_eV": null}, "structure": {"cell": {"a": 6.395}, "sites": [["Tb", "3c", 0, 0.5, 0.5], ["Os", "3d", 0.5, 0, 0], ["Ga", "1b", 0.5, 0.5, 0.5], ["Ga", "8g", 0.2089, 0.2089, 0.2089]], "relaxed_in": "r²SCAN", "starting_structure": "a measured one from the Crystallography Open Database", "slab": {"atoms": 90, "thickness_A": 11.1, "surface_cell": {"a": 9.04, "b": 15.67, "gamma": 90.0}}}, "ground_state": {"method": "r²SCAN", "program": "our DFT code", "energy_above_hull_meV_per_atom": 8, "magnetic_order_without_4f_moments": "none"}, "notes_on_the_results": {"notes": ["More than 3.5 Å below the face, neighbouring atoms move 0.5 Å against each other as the slab relaxes, so it may no longer be a piece of this crystal. So its figures are unreliable, and none is given as a value."], "on_the_method": {"known_error": "None applies, since it gives no value."}}, "run_times": {"this_property": ["The learned potential PET-OMat, first guess at the structure, which DFT may not use (15 atoms): 11 s on 4 vCPUs (AMD EPYC).", "The learned potential PET-OMat, screening and relaxations of candidate slabs, 3 runs (at most 112 atoms): from 49 s (1 face) to 2.2 min (8 faces) on 16 vCPUs (Intel Xeon), summing to 4.0 min.", "Our DFT code, r²SCAN relaxation in a fixed cell, 4 runs (cell with vacuum): from 27 s (30 atoms, 36 k-points, 5 steps) to 8.5 min (90 atoms, 12 k-points, 8 steps) on 16 vCPUs, summing to 11 min.", "Our DFT code, r²SCAN single point, 6 runs: from 16 s (15 atoms, 891 k-points) to 3.3 min (90 atoms, 24 k-points, cell with vacuum) on 16 vCPUs, summing to 6.5 min.", "Our DFT code, r²SCAN single point, 2 runs (15 atoms): 54 s (648 k-points) and 2.0 min (810 k-points) on 4 vCPUs (Intel Xeon).", "Together these used 5.8 vCPU-hours.", "These runs were for 4 cuts of its faces together."]}}